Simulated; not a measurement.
{"formula": "LiBa2Al(CN2)4", "space_group": "P2_12_12_1", "property": "elastic stiffness", "method": {"name": "r²SCAN, from the stresses under strains of about 1% with the atoms relaxed, at 0 K", "program": "dft", "known_error": "In our tests of r²SCAN on semiconductors and insulators without moments, the bulk modulus was typically 6% from the measured one (167 crystals), and the shear modulus 4%, mostly too high (57)."}, "notes": ["The constants are the independent ones, in Voigt's notation, with x along a and y in the plane of a and b.", "The first three moduli are a polycrystal's, as Hill's means of Reuss's and Voigt's bounds, and they give the sound speeds and the Debye temperature. The hydrostatic bulk modulus is a single crystal's, in the limit of zero pressure. The minimum conductivity is Cahill's estimate of what vibrations alone would carry in the same solid fully disordered, at high temperature, and isn't the crystal's.", "An elastically stable crystal can still have unstable vibrations.", "The remaining notes are on the crystal's structure and ground state.", "The gap in r²SCAN is typically 20 to 30% too narrow, by our tests."], "values": {"bulk_modulus_GPa": 46.4, "shear_modulus_GPa": 19.9, "young_modulus_GPa": 52.3, "poisson_ratio": 0.31, "elastically_stable": true, "elastic_constants_GPa": {"C11": 50.3, "C12": 39.0, "C13": 32.8, "C22": 87.3, "C23": 38.6, "C33": 75.8, "C44": 24.7, "C55": 20.1, "C66": 24.7}, "density_g_per_cm3": 3.22, "hydrostatic_bulk_modulus_GPa": 44.5, "bulk_modulus_bounds_GPa": [44.5, 48.2], "shear_modulus_bounds_GPa": [19.1, 20.8], "universal_anisotropy_index": 0.52, "bulk_over_shear_modulus": 2.33, "young_moduli_along_x_y_z_GPa": [28.8, 53.9, 51.4], "linear_compressibilities_along_x_y_z_per_TPa": [14.1, 2.61, 5.76], "longitudinal_sound_speed_km_per_s": 4.76, "transverse_sound_speed_km_per_s": 2.49, "mean_sound_speed_km_per_s": 2.78, "debye_temperature_K": 335, "minimum_lattice_thermal_conductivity_W_per_m_K": 0.89}, "structure": {"cell": {"a": 6.89, "b": 11.814, "c": 11.886}, "sites": [["Li", "4a", 0.034, 0.1261, 0.1696], ["Ba", "4a", 0.2055, 0.8773, 0.4134], ["Ba", "4a", 0.2139, 0.3794, 0.5936], ["Al", "4a", 0.0274, 0.6222, 0.8331], ["C", "4a", 0.1606, 0.4182, 0.8768], ["C", "4a", 0.1597, 0.9236, 0.1107], ["C", "4a", 0.2206, 0.672, 0.6417], ["C", "4a", 0.2344, 0.1802, 0.3645], ["N", "4a", 0.0593, 0.989, 0.0589], ["N", "4a", 0.0744, 0.4978, 0.9246], ["N", "4a", 0.1081, 0.6014, 0.6857], ["N", "4a", 0.1209, 0.1071, 0.3377], ["N", "4a", 0.1459, 0.7471, 0.8958], ["N", "4a", 0.169, 0.2624, 0.0978], ["N", "4a", 0.2378, 0.1438, 0.6656], ["N", "4a", 0.2425, 0.3418, 0.8296]], "relaxed_in": "r²SCAN", "starting_structure": "a calculated one from the Materials Project"}, "ground_state": {"method": "r²SCAN", "program": "dft", "energy_above_hull_meV_per_atom": 0, "magnetic_order": "none"}, "run_times": {"this_property": ["r²SCAN relaxation in a fixed cell for the elastic constants, 7 runs (64 atoms, 24 k-points): from 48 s to 1.8 min (both of those: 6 steps) on 16 vCPUs, summing to 8.7 min."]}}